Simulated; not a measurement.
{"formula": "Nd3SbO7", "space_group": "Cmcm", "property": "refractive index and optical absorption", "method": {"name": "r²SCAN by independent particles, moved to HSE06's gap, without excitons, local fields, phonons or spin–orbit coupling", "program": "our DFT code"}, "notes": ["If p, d or f levels of Sb form a band edge, spin–orbit coupling mixes them, which can brighten a weak or forbidden transition, though not one that parity forbids, and can shrink the spread between polarisations. The 4f electrons of Nd are held in the core, so every transition from or to them is missing, and the real crystal can absorb light below these onsets.", "Coordinates of k are in the reciprocal axes of the conventional cell.", "The remaining notes are on the crystal's structure and ground state.", "Nd is calculated as trivalent, with its 4f electrons held in the core, so their moment and levels are left out. Its PAW file is pslibrary's, regenerated with an added f projector that was set by agreement with VASP.", "The gap in r²SCAN is usually too narrow, but the 4f levels that are left out, above all Pr's and Tb's, can really lie inside a wide gap, and make the real one narrower still.", "The ground state's values with spin–orbit coupling are our DFT code's without it, plus the changes that VASP finds in r²SCAN, since our DFT code can't add it with our PAW files that hold 4f electrons in the core."], "structure": {"cell": {"a": 7.664, "b": 10.884, "c": 7.712}, "sites": [["Nd", "4a", 0, 0, 0], ["Nd", "8g", 0.2338, 0.2669, 0.25], ["Sb", "4b", 0, 0.5, 0], ["O", "4c", 0, 0.1344, 0.25], ["O", "4c", 0, 0.4391, 0.25], ["O", "4c", 0, 0.8703, 0.25], ["O", "16h", 0.19, 0.3782, 0.5282]], "relaxed_in": "r²SCAN", "starting_structure": "a calculated one from the Materials Project"}, "values": {"refractive_index_at_long_wavelengths": 1.96, "electronic_permittivity": 3.86, "refractive_index_at_589_nm": 2.0, "refractive_index_at_589_nm_by_polarisation": {"along a": 1.99, "along b": 2.0, "along c": 2.0}, "birefringence_at_long_wavelengths": 0.008, "birefringence_at_589_nm": 0.009, "abbe_number": 40, "onset_of_direct_absorption_at_1_per_μm_eV": 5.0, "onset_above_band_gap_eV": 0.55, "onset_of_direct_absorption_at_10_per_μm_eV": 5.71, "direct_absorption_at_589_nm_per_μm": 0, "efficiency_of_an_ideal_solar_cell_0.5_μm_thick_by_direct_absorption_percent": 0.0}, "ground_state": {"method": "r²SCAN", "program": "our DFT code", "energy_above_hull_meV_per_atom": 0, "magnetic_order_without_4f_moments": "none"}, "notes_on_the_results": {"notes": ["Every transition is moved up by 0.98 eV, which makes the least direct gap 4.74 eV, as in HSE06. The band gap in HSE06 is 4.45 eV, and without phonons nothing is absorbed between the two.", "The transition across r²SCAN's least direct gap, at a point near k = (0, 0.11, 0), is weak: its Kane energy 2|p|²/m is 0.15 eV, as a mean over polarisations (0.44 along a, 0.00 along b and 0.00 along c). The first transition at that point whose mean Kane energy is 1 eV or more lies 0.28 eV higher.", "Some polarisation reaches 1 per μm at 4.86 eV, and at 5.26 eV all of them do, a spread of 0.40 eV. By axis, it is first reached at 4.86 eV along a, 5.26 eV along b and 4.99 eV along c.", "Up to 12 eV, the mean ε₂, smoothed, has a peak of 6.7 at 10.0 eV.", "The onsets share the error of HSE06's gap. In our tests on crystals other than halides to which it gave 4 to 6 eV, HSE06 missed 14 measured band gaps by 0.4 eV on average, nearly always too narrow, and 28 edges of absorption by as much, either way."], "on_the_method": {"known_error": "We have no test with 4f electrons held in the core, and in our tests on 54 other crystals with direct gaps over 1.2 eV, it missed the refractive index measured below the gap by 3% on average."}}, "run_times": {"this_property": ["Our DFT code, HSE06 single point with band energies (22 atoms, 3×3×3 k-mesh, bands at 8 k-points): 4.1 min on 16 vCPUs (AMD EPYC).", "Our DFT code, r²SCAN single point with independent-particle optics, 2 runs (22 atoms, 60 k-points): 27 s (1 k-point for the optics, 69 empty bands) and 10 min (98 empty bands) on 4 vCPUs (AMD EPYC).", "Together these used 1.8 vCPU-hours."]}}